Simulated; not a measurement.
{"formula": "Ga2Si2O7", "space_group": "C2/m", "property": "large polarons", "method": {"name": "r²SCAN, by Fröhlich's model and Feynman's solution of it, from the band masses, the Born charges and the vibrations at Γ", "program": "dft", "known_error": "In our tests on six simple semiconductors and halides, the electrons' coupling lay within 20% of the value that follows from measurements in five (listed by Devreese, arXiv:cond-mat/0004497) and was half of it in CuCl (whose measured phonon we took from memory), and holes, edges of d or f bands and compounds of Pb, Bi or Po weren't tested."}, "notes": ["Masses are in electron masses, at the polar phonons' energy from each band edge, and α is the Fröhlich coupling. The model leaves out short-range forces, which can trap a carrier whatever its α.", "Here k is in the reciprocal vectors of the cell that is given.", "The remaining notes are on the crystal's structure and ground state.", "The gap in r²SCAN is typically 20 to 30% too narrow, by our tests."], "caution": "Some of these results are doubtful; see the notes after them.", "structure": {"cell": {"a": 6.279, "b": 8.074, "c": 4.669, "beta": 105.13}, "sites": [["Ga", "4g", 0, 0.3111, 0], ["Si", "4i", 0.2248, 0, 0.4043], ["O", "2c", 0, 0, 0.5], ["O", "4i", 0.4077, 0, 0.7284], ["O", "8j", 0.2305, 0.1667, 0.2092]], "relaxed_in": "r²SCAN", "starting_structure": "a calculated one from the Alexandria database"}, "values": {"electron_frohlich_coupling": 2.13, "electron_polaron_binding_meV": 149, "electron_polaron_mass_m_e": 0.6, "hole_frohlich_coupling": null, "hole_polaron_binding_meV": null, "hole_polaron_mass_m_e": null, "mean_longitudinal_polar_phonon_meV": 68}, "ground_state": {"method": "r²SCAN", "program": "dft", "energy_above_hull_meV_per_atom": 60, "magnetic_order": "none"}, "notes_on_the_results": {"notes": ["ε∞ is 3.22 and ε₀ is 12.4, and 1/ε∞ − 1/ε₀, as a mean over directions, is 0.224. The longitudinal polar modes that screen most lie between 27 and 130 meV. One mean stands for them only roughly.", "Electrons, at Γ: the conductivity mass is 0.40, and α uses ⟨√m⟩² = 0.40. Summed over the polar modes, α is 2.13, and with a mean phonon of 68 meV the length √(ħ/2mω) is 11.8 Å. The polaron is bound by 149 meV, and its mass is 0.60.", "Holes, at Γ: the conductivity mass is 2.1, and α uses ⟨√m⟩² = 3.0. Summed over the polar modes, α is 5.65, and with a mean phonon of 68 meV the length √(ħ/2mω) is 4.3 Å. The polaron is bound by 425 meV, and its mass is 140. With the band's anisotropy, the coupling is taken to add to the polaron's mass as α = 9.11 would in a round band. By direction and band, the masses run from about 0.71 to 7.3 or more, so one mass stands for them only roughly. The polaron's binding and mass are unsure, since so strongly coupled a carrier may well trap itself and hop, which a large polaron's model doesn't describe. None of these numbers for the holes counts as a value, since in r²SCAN another valley at the zone-boundary point k = (0, 0, 0.5), or a flat stretch of the band, lies within 0.05 eV of their edge, and the model leaves that out.", "The remaining notes are on the crystal's structure and ground state.", "Another structure of this formula, one from Alexandria in space group P2_1/c, lies 28 meV per atom below the crystal."]}, "run_times": {"this_property": ["r²SCAN DFPT Γ-point phonons, permittivity and Born charges with their ground state (11 atoms, 80 k-points, further k-points of its own for the field's response): 20 s on 16 vCPUs (AMD EPYC).", "r²SCAN single point with band energies, 4 runs (11 atoms, 80 k-points): from 7 s (bands at 61 k-points) to 11 s (bands at 105 k-points) on 4 vCPUs (AMD EPYC), summing to 35 s.", "Together these used 7.7 vCPU-minutes."]}}